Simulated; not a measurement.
{"formula": "Rb3K2CuSb2", "space_group": "R-3m", "property": "Mössbauer parameters", "of": {"nucleus": "121Sb"}, "method": {"name": "r²SCAN+rVV10", "program": "dft", "known_error": "In our tests its isomer shifts missed 16 measured ones by 0.5 mm/s on average, and its quadrupole couplings missed 83 measured ones of various elements, three of them Sb's, by 10% in the median."}, "notes": ["The parameters are for atoms at rest. Velocities are for the γ ray of 37.13 keV. The coupling is eQVzz, for the ground level's tabulated quadrupole moment Q of −543 mb (Stone, IAEA, INDC(NDS)-0833, 2021).", "The isomer shift is against InSb, from the density at the nucleus by a straight line that is fitted to the measured shifts of 16 sites. In our tests that line put InSb itself at +0.47 mm/s, and not at zero. How well it ranks similar crystals hasn't been tested.", "Spin–orbit coupling is left out, which can move the gradients at and beside Sb. In our tests it moved some heavy elements' by next to nothing, and Bi's in Bi₂Se₃ by over half.", "The remaining notes are on the crystal's structure and ground state.", "The gap in r²SCAN+rVV10 is typically 20 to 30% too narrow, by our tests.", "With spin–orbit coupling a gap in r²SCAN+rVV10 is usually too narrow, so it needn't be nearer the real one than the gap without."], "values": {"sites": {"Sb": {"isomer_shift_mm_per_s": 1.26, "quadrupole_coupling_mm_per_s": -0.54, "Vzz_1e21_V_per_m2": 1.24, "asymmetry": 0, "Vzz_axis": "along c (towards a neighbouring Cu)"}}}, "structure": {"cell": {"a": 6.015, "c": 28.089}, "sites": [["Rb", "3a", 0, 0, 0], ["Rb", "6c", 0, 0, 0.1398], ["K", "6c", 0, 0, 0.2843], ["Cu", "3b", 0, 0, 0.5], ["Sb", "6c", 0, 0, 0.4117]], "relaxed_in": "r²SCAN+rVV10", "starting_structure": "a calculated one from the Open Quantum Materials Database"}, "ground_state": {"method": "r²SCAN+rVV10", "program": "dft", "energy_above_hull_meV_per_atom": 0, "magnetic_order": "none"}, "notes_on_the_results": {"notes": ["By Löwdin's projections, Sb's valence shell holds 1.74 s and 4.72 p electrons, of which the p orbital along the axis of Vzz holds 1.48 electrons, and the two across it 1.62 each on average. These counts move charge from anions to cations, so they compare only between sites with like neighbours, and to about 0.03 electron. In our tests an imbalance of under 0.2 electron followed the gradient poorly. In a few test crystals an s electron was worth about −19 mm/s of shift, and a p electron +1."]}, "run_times": {"this_property": ["r²SCAN+rVV10 single point with electric field gradients (8 atoms, 196 k-points): 33 s on 4 vCPUs (Intel Xeon).", "r²SCAN+rVV10 single point (8 atoms, 196 k-points): 34 s on 4 vCPUs (Intel Xeon).", "Together these used 4.5 vCPU-minutes."]}}